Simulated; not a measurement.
{"formula": "LiFeO2", "space_group": "R-3m", "property": "orbital make-up of the electronic states", "method": {"name": "r²SCAN+U (U = 2.5 eV on Fe), with Löwdin's projections of the states", "program": "our DFT code", "known_error": "In our tests on eleven compounds of Cr to Ni, VASP's U, which acts on other orbitals than our DFT code's, gave the d states 1 to 9 points more of the valence edge, in one made the lowest empty state another band's, and moved the d states' centre up by up to 0.4 eV and the anion's p down by up to 0.6 in the five where those were compared, while another choice of orbitals often changes a share by 10 to 60% of itself."}, "notes": ["Our DFT code projects the states on free atoms' orbitals, made orthogonal by Löwdin's method, and our own script averages over energy, so counts and shares are approximate.", "A shell's centre is the mean energy of the middle 80% of its filled states, over all its element's atoms, and its marks are the means around their 10% and 90% points. Its count includes its share of the bonds, so a formally empty shell has one too.", "What a shell has below the lowest energy that is counted, as in the 2s bands of N, O and F, is left out, so its count can be short.", "Energies are from the valence-band top, and states are counted down to −12 eV. A shell may have gaps between its marks, so its centre is a mean and needn't be a level. Weight in a distant band can pull a mark far out, and the centre too.", "The U lowers the filled states of the shell that it acts on and raises the empty ones, so these figures depend on its size.", "The shares of the highest filled and the lowest empty state are means over any states that are degenerate with them. Those within 0.3 eV can differ, since a flatter band nearby can outweigh that state.", "The rest of the states lies in shells that aren't named, such as most elements' outer s, or in no orbital, as between the atoms. Most metals' empty p shells aren't projected on, so their neighbours' counts and shares take in part of that weight.", "The remaining notes are on the crystal's structure and ground state.", "A real form can lie above another if it is made at high pressure or temperature. DFT can also misrank two forms, as r²SCAN puts rutile above anatase, and hcp Co above bcc.", "In our tests on oxides, the gap in r²SCAN with a U missed measured ones by 0.5 eV on average, and was about as often too wide as too narrow.", "r²SCAN+U can choose the wrong magnetic order, or give one to a crystal that really has none."], "caution": "The crystal's structure or ground state is in some doubt; see the notes after the results.", "structure": {"cell": {"a": 2.956, "c": 14.511}, "sites": [["Li", "3a", 0, 0, 0], ["Fe", "3b", 0, 0, 0.5], ["O", "6c", 0, 0, 0.2435]], "relaxed_in": "r²SCAN+U (U = 2.5 eV on Fe)", "starting_structure": "a calculated one from the Materials Project"}, "values": {"filled_shells": {"Fe 3d": {"electrons_per_atom": 5.7, "centre_eV": -5.81, "lower_mark_eV": -7.3, "upper_mark_eV": -2.1}, "O 2p": {"electrons_per_atom": 5.2, "centre_eV": -2.81, "lower_mark_eV": -5.4, "upper_mark_eV": -0.7}}, "shares_within_0.3_eV_of_the_valence_band_top_percent": {"O 2p": 81, "Fe 3d": 18, "the rest": 2}, "shares_within_0.3_eV_of_the_conduction_band_bottom_percent": {"Fe 3d": 91, "O 2p": 6, "the rest": 3}, "shares_of_the_highest_filled_state_percent": {"O 2p": 81, "Fe 3d": 18, "the rest": 1}, "shares_of_the_lowest_empty_state_percent": {"Fe 3d": 92, "O 2p": 5, "the rest": 3}}, "ground_state": {"method": "r²SCAN+U", "program": "our DFT code", "energy_above_hull_meV_per_atom": 27, "magnetic_order": "antiferromagnetic"}, "notes_on_the_results": {"notes": ["The remaining notes are on the crystal's structure and ground state.", "The crystal lies 27 meV per atom above another structure of this formula, one from the Materials Project in space group I4_1/amd."]}, "run_times": {"this_property": ["Our DFT code, r²SCAN+U single point with density of states (8 atoms, 10×10×10 k-mesh, 22×22×22 k-mesh for the density of states, spin-polarised): 21 s on 16 vCPUs (AMD EPYC)."]}}